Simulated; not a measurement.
{"formula": "Mn3Fe4V6O24", "space_group": "P-1", "property": "band gap", "method": {"name": "HSE06, without phonons or spin–orbit coupling", "program": "dft", "known_error": "In our tests on 44 magnetic insulators of 3d metals, HSE06 missed the measured gap, mostly an edge of absorption, by 0.7 eV on average, and was usually too wide."}, "notes": ["Whether the gap is direct is judged in the zone of the magnetic cell, which is twice as large as the crystal's primitive cell and folds its bands.", "The remaining notes are on the crystal's structure and ground state.", "r²SCAN+U can choose the wrong magnetic order, or give one to a crystal that really has none."], "structure": {"cell": {"a": 6.695, "b": 8.166, "c": 9.799, "alpha": 105.54, "beta": 106.14, "gamma": 102.47}, "sites": [["Mn", "1a", 0, 0, 0], ["Mn", "2i", 0.2856, 0.8049, 0.2942], ["Fe", "2i", 0.0461, 0.7102, 0.519], ["Fe", "2i", 0.3793, 0.455, 0.1083], ["V", "2i", 0.1026, 0.592, 0.8332], ["V", "2i", 0.2206, 0.1558, 0.7708], ["V", "2i", 0.3966, 0.2337, 0.3694], ["O", "2i", 0.0119, 0.2116, 0.6606], ["O", "2i", 0.0699, 0.5509, 0.6428], ["O", "2i", 0.1303, 0.5319, 0.1523], ["O", "2i", 0.13, 0.8023, 0.9161], ["O", "2i", 0.1824, 0.9395, 0.6906], ["O", "2i", 0.2168, 0.2038, 0.9558], ["O", "2i", 0.2366, 0.2873, 0.4684], ["O", "2i", 0.2559, 0.0246, 0.2342], ["O", "2i", 0.3317, 0.5356, 0.9226], ["O", "2i", 0.3561, 0.7624, 0.5043], ["O", "2i", 0.441, 0.3761, 0.2754], ["O", "2i", 0.4687, 0.2703, 0.7716]], "relaxed_in": "r²SCAN+U (U = 1.7 eV on Mn, 2.5 eV on Fe and 1 eV on V)", "starting_structure": "a calculated one from the Materials Project"}, "values": {"band_gap_eV": 2.29, "gap_type": "direct", "least_direct_gap_eV": 2.29, "sizes_of_the_largest_moments_within_atomic_spheres_μB": {"Mn": 4.16, "Fe": 4.0}}, "ground_state": {"method": "r²SCAN+U", "program": "dft", "energy_above_hull_meV_per_atom": 0, "band_gap_eV": 1.44, "magnetic_order": "antiferromagnetic"}, "run_times": {"this_property": ["HSE06 single point with band energies (74 atoms, 6 k-points, bands at 1 k-point, spin-polarised): 89 s on 32 vCPUs (AMD EPYC)."]}}